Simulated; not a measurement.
{"formula": "Ba2Ag(BO3)2", "space_group": "C2/m", "property": "band gap", "method": {"name": "HSE06, without phonons or spin–orbit coupling", "program": "dft", "known_error": "We have no test on such magnets, and in our tests on 44 magnetic insulators of 3d metals HSE06 missed the measured gap by 0.7 eV on average."}, "notes": ["Whether the gap is direct is judged in the zone of the magnetic cell, which is twice as large as the crystal's primitive cell and folds its bands.", "The remaining notes are on the crystal's structure and ground state.", "r²SCAN can choose the wrong magnetic order, or give one to a crystal that really has none."], "structure": {"cell": {"a": 10.589, "b": 5.175, "c": 6.362, "beta": 115.41}, "sites": [["Ag", "2a", 0, 0, 0], ["Ba", "4i", 0.1963, 0, 0.7003], ["B", "4i", 0.4809, 0, 0.2366], ["O", "4i", 0.3404, 0, 0.1605], ["O", "8j", 0.0594, 0.2729, 0.2813]], "relaxed_in": "r²SCAN", "starting_structure": "a calculated one from the Alexandria database"}, "values": {"band_gap_eV": 2.04, "gap_type": "indirect, but nearly direct", "least_direct_gap_eV": 2.06, "sizes_of_the_largest_moments_within_atomic_spheres_μB": {"Ag": 0.45}}, "ground_state": {"method": "r²SCAN", "program": "dft", "energy_above_hull_meV_per_atom": 0, "band_gap_eV": 0.64, "magnetic_order": "antiferromagnetic"}, "run_times": {"this_property": ["HSE06 single point with band energies (22 atoms, 24 k-points, bands at 10 k-points, spin-polarised): 79 s on 16 vCPUs (AMD EPYC)."]}}